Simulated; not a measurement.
{"formula": "CoV3(PO4)6", "space_group": "P1", "property": "electric field gradients and quadrupole couplings", "method": {"name": "r²SCAN+U (U = 2.3 eV on Co and 1 eV on V)", "program": "dft", "known_error": "In our tests on 74 crystals, none a known magnet or with a U, 83 quadrupole couplings lay typically 10% from the measured ones, but small ones can be far off, and in four salts with nearly degenerate d orbitals Fe's Mössbauer splittings were mostly 1.6 to 3 times too large."}, "notes": ["The gradients are for atoms at rest. Vzz is the tensor's principal value of largest size. A coupling is the size of eQVzz/h, for the isotope's tabulated quadrupole moment Q (Stone, IAEA, INDC(NDS)-0833, 2021). A site's number counts its element's sites in the structure's order.", "The gradients are those of the magnetic state, whose order, uneven filling of the orbitals or slight distortion can give a site a gradient or an asymmetry that the structure's symmetry forbids. Where it makes a site's atoms differ, the largest is given. An NQR line leaves out the hyperfine field of that order, which would split it.", "The remaining notes are on the crystal's structure and ground state.", "In our tests on oxides, the gap in r²SCAN with a U missed measured ones by 0.5 eV on average, and was about as often too wide as too narrow.", "r²SCAN+U can choose the wrong magnetic order, or give one to a crystal that really has none.", "With a U, an order of the d orbitals can distort a crystal far more than it really does."], "caution": "Some of these results are doubtful; see the notes after them.", "structure": {"cell": {"a": 8.278, "b": 8.296, "c": 8.602, "alpha": 90.29, "beta": 118.54, "gamma": 119.84}, "sites": [["Co", "1a", 0, 0, 0], ["V", "1a", 0.4327, 0.7184, 0.1492], ["V", "1a", 0.4426, 0.2241, 0.6615], ["V", "1a", 0.9951, 0.4992, 0.4933], ["P", "1a", 0.2097, 0.827, 0.3224], ["P", "1a", 0.2241, 0.8933, 0.8285], ["P", "1a", 0.4943, 0.6087, 0.8259], ["P", "1a", 0.499, 0.3895, 0.323], ["P", "1a", 0.9363, 0.1126, 0.322], ["P", "1a", 0.9376, 0.3344, 0.8248], ["O", "1a", 0.0292, 0.831, 0.1606], ["O", "1a", 0.0497, 0.8794, 0.8534], ["O", "1a", 0.0969, 0.6293, 0.3565], ["O", "1a", 0.1092, 0.7381, 0.6478], ["O", "1a", 0.1216, 0.5282, 0.9887], ["O", "1a", 0.1448, 0.1576, 0.5031], ["O", "1a", 0.2673, 0.5339, 0.6476], ["O", "1a", 0.3291, 0.2031, 0.1633], ["O", "1a", 0.3506, 0.995, 0.5032], ["O", "1a", 0.3589, 0.0931, 0.8062], ["O", "1a", 0.3783, 0.8299, 0.2862], ["O", "1a", 0.3981, 0.8766, 0.9935], ["O", "1a", 0.4591, 0.5548, 0.2874], ["O", "1a", 0.472, 0.6033, 0.9941], ["O", "1a", 0.5162, 0.3654, 0.5058], ["O", "1a", 0.5362, 0.4494, 0.8069], ["O", "1a", 0.671, 0.8043, 0.8425], ["O", "1a", 0.7176, 0.2739, 0.8073], ["O", "1a", 0.7286, 0.4719, 0.3519], ["O", "1a", 0.736, 0.9111, 0.2895], ["O", "1a", 0.8859, 0.2634, 0.3477], ["O", "1a", 0.9045, 0.3747, 0.6417], ["O", "1a", 0.9592, 0.1223, 0.1583], ["O", "1a", 0.9756, 0.1761, 0.8466]], "relaxed_in": "r²SCAN+U (U = 2.3 eV on Co and 1 eV on V)", "starting_structure": "a calculated one from the Materials Project"}, "values": {"sites": {"Co": {"Vzz_1e21_V_per_m2": 20.3, "asymmetry": 0.01, "isotope": "59Co", "quadrupole_coupling_size_MHz": 206, "highest_NQR_line_MHz": 44.2}, "V1": {"Vzz_1e21_V_per_m2": 1.11, "asymmetry": 0.98, "isotope": "51V", "quadrupole_coupling_size_MHz": 1.4, "highest_NQR_line_MHz": 0.268}, "V2": {"Vzz_1e21_V_per_m2": -0.59, "asymmetry": 0.58, "Vzz_axis": "towards a neighbouring O", "isotope": "51V", "quadrupole_coupling_size_MHz": 0.739, "highest_NQR_line_MHz": 0.153}, "V3": {"Vzz_1e21_V_per_m2": 1.1, "asymmetry": 0.47, "Vzz_axis": "at 75° to its shortest bond (to O)", "isotope": "51V", "quadrupole_coupling_size_MHz": 1.38, "highest_NQR_line_MHz": 0.289}, "P1": {"Vzz_1e21_V_per_m2": -3.1, "asymmetry": 0.44}, "P2": {"Vzz_1e21_V_per_m2": -2.29, "asymmetry": 0.69}, "P3": {"Vzz_1e21_V_per_m2": -3.54, "asymmetry": 0.34}, "P4": {"Vzz_1e21_V_per_m2": -3.08, "asymmetry": 0.48}, "P5": {"Vzz_1e21_V_per_m2": -2.18, "asymmetry": 0.74}, "P6": {"Vzz_1e21_V_per_m2": -3.54, "asymmetry": 0.44}, "O1": {"Vzz_1e21_V_per_m2": 8.97, "asymmetry": 0.17, "isotope": "17O", "quadrupole_coupling_size_MHz": 5.55, "highest_NQR_line_MHz": 1.66}, "O2": {"Vzz_1e21_V_per_m2": 9.72, "asymmetry": 0.18, "isotope": "17O", "quadrupole_coupling_size_MHz": 6.01, "highest_NQR_line_MHz": 1.79}, "O3": {"Vzz_1e21_V_per_m2": 9.22, "asymmetry": 0.12, "isotope": "17O", "quadrupole_coupling_size_MHz": 5.71, "highest_NQR_line_MHz": 1.71}, "O4": {"Vzz_1e21_V_per_m2": 10.2, "asymmetry": 0.15, "isotope": "17O", "quadrupole_coupling_size_MHz": 6.32, "highest_NQR_line_MHz": 1.89}, "O5": {"Vzz_1e21_V_per_m2": 10.1, "asymmetry": 0.15, "isotope": "17O", "quadrupole_coupling_size_MHz": 6.25, "highest_NQR_line_MHz": 1.87}, "O6": {"Vzz_1e21_V_per_m2": 10.3, "asymmetry": 0.09, "isotope": "17O", "quadrupole_coupling_size_MHz": 6.38, "highest_NQR_line_MHz": 1.91}, "O7": {"Vzz_1e21_V_per_m2": 10.0, "asymmetry": 0.2, "isotope": "17O", "quadrupole_coupling_size_MHz": 6.2, "highest_NQR_line_MHz": 1.84}, "O8": {"Vzz_1e21_V_per_m2": 9.1, "asymmetry": 0.26, "isotope": "17O", "quadrupole_coupling_size_MHz": 5.64, "highest_NQR_line_MHz": 1.67}, "O9": {"Vzz_1e21_V_per_m2": 10.1, "asymmetry": 0.12, "isotope": "17O", "quadrupole_coupling_size_MHz": 6.27, "highest_NQR_line_MHz": 1.87}, "O10": {"Vzz_1e21_V_per_m2": 9.56, "asymmetry": 0.11, "isotope": "17O", "quadrupole_coupling_size_MHz": 5.92, "highest_NQR_line_MHz": 1.77}, "O11": {"Vzz_1e21_V_per_m2": 9.47, "asymmetry": 0.13, "isotope": "17O", "quadrupole_coupling_size_MHz": 5.86, "highest_NQR_line_MHz": 1.75}, "O12": {"Vzz_1e21_V_per_m2": 10.1, "asymmetry": 0.2, "isotope": "17O", "quadrupole_coupling_size_MHz": 6.27, "highest_NQR_line_MHz": 1.87}, "O13": {"Vzz_1e21_V_per_m2": 9.55, "asymmetry": 0.1, "isotope": "17O", "quadrupole_coupling_size_MHz": 5.91, "highest_NQR_line_MHz": 1.77}, "O14": {"Vzz_1e21_V_per_m2": 9.86, "asymmetry": 0.19, "isotope": "17O", "quadrupole_coupling_size_MHz": 6.11, "highest_NQR_line_MHz": 1.82}, "O15": {"Vzz_1e21_V_per_m2": 10.2, "asymmetry": 0.12, "isotope": "17O", "quadrupole_coupling_size_MHz": 6.32, "highest_NQR_line_MHz": 1.89}, "O16": {"Vzz_1e21_V_per_m2": 9.32, "asymmetry": 0.13, "isotope": "17O", "quadrupole_coupling_size_MHz": 5.77, "highest_NQR_line_MHz": 1.73}, "O17": {"Vzz_1e21_V_per_m2": 9.09, "asymmetry": 0.06, "isotope": "17O", "quadrupole_coupling_size_MHz": 5.63, "highest_NQR_line_MHz": 1.69}, "O18": {"Vzz_1e21_V_per_m2": 9.34, "asymmetry": 0.13, "isotope": "17O", "quadrupole_coupling_size_MHz": 5.78, "highest_NQR_line_MHz": 1.73}, "O19": {"Vzz_1e21_V_per_m2": 9.23, "asymmetry": 0.1, "isotope": "17O", "quadrupole_coupling_size_MHz": 5.71, "highest_NQR_line_MHz": 1.71}, "O20": {"Vzz_1e21_V_per_m2": 9.71, "asymmetry": 0.15, "isotope": "17O", "quadrupole_coupling_size_MHz": 6.01, "highest_NQR_line_MHz": 1.79}, "O21": {"Vzz_1e21_V_per_m2": 9.4, "asymmetry": 0.12, "isotope": "17O", "quadrupole_coupling_size_MHz": 5.82, "highest_NQR_line_MHz": 1.74}, "O22": {"Vzz_1e21_V_per_m2": 9.91, "asymmetry": 0.15, "isotope": "17O", "quadrupole_coupling_size_MHz": 6.13, "highest_NQR_line_MHz": 1.83}, "O23": {"Vzz_1e21_V_per_m2": 9.56, "asymmetry": 0.23, "isotope": "17O", "quadrupole_coupling_size_MHz": 5.92, "highest_NQR_line_MHz": 1.76}, "O24": {"Vzz_1e21_V_per_m2": 9.31, "asymmetry": 0.29, "isotope": "17O", "quadrupole_coupling_size_MHz": 5.76, "highest_NQR_line_MHz": 1.7}}}, "ground_state": {"method": "r²SCAN+U", "program": "dft", "energy_above_hull_meV_per_atom": 38, "magnetic_order": "ferromagnetic", "kind_of_order_is_decided_in_this_method": false}, "notes_on_the_results": {"notes": ["By Löwdin's projections, V1's d orbitals hold 3.03 electrons, and dxy + dx²−y² − (dxz + dyz)/2 − dz² is 0.00, with z along the axis of Vzz; V2's d orbitals hold 3.04 electrons, and dxy + dx²−y² − (dxz + dyz)/2 − dz² is −0.01, with z along the axis of Vzz; V3's d orbitals hold 3.05 electrons, and dxy + dx²−y² − (dxz + dyz)/2 − dz² is +0.02, with z along the axis of Vzz. These counts move charge from anions to cations, so they compare only between sites with like neighbours, and to about 0.03 electron. A positive imbalance makes Vzz more positive, but uneven p orbitals, which aren't counted, often outweigh it.", "Where the asymmetry is near 1, Vzz's sign and axis say little.", "The remaining notes are on the crystal's structure and ground state.", "The crystal's relaxation began in space group R3 with 34 atoms in the primitive cell, and didn't keep that symmetry.", "The magnetic order is undecided, since the lowest states are too close to rank with confidence. The spins lie 8.3 Å or more apart and hardly couple, so they would be paramagnetic at all but the lowest temperatures.", "The electrons with a U may settle in several states, and this is the lowest that a search found in this cell."]}, "run_times": {"this_property": ["r²SCAN+U single point with electric field gradients (34 atoms, 5×5×5 k-mesh, spin-polarised): 2.0 min on 16 vCPUs (AMD EPYC).", "r²SCAN+U single point (34 atoms, 5×5×5 k-mesh, spin-polarised): 3.8 min on 16 vCPUs (Intel Xeon).", "Together these used 93 vCPU-minutes."]}}